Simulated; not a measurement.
{"material": "amorphous SiO₂/largely crystalline HfO₂ with an oxide layer of 75% Zr and 25% Lu", "family": "dipole layers between amorphous silica and largely crystalline hafnia", "design": {"dopant": "Zr", "codopant": "Lu", "share": 25}, "added_cations_1e14_per_cm2": {"Lu": 1.81, "Zr": 5.44}, "method": "Learned potentials made this structure. NEP89 quenched the two films, and PET-MAD relaxed them, and then, with every mass set to 25 u, melted the middle of the stack at 5000 K, held it at 3200 K for 4.5 ps, cooled it to 1400 K in 9 ps and then to 100 K, and relaxed it. r²SCAN at 500 eV (PAW, Γ point, dipole correction) then relaxed it for up to 12 steps, towards 0.12 eV/Å. Atoms tagged 0 stayed where the potentials put them, and those tagged 2 moved as one body. The undoped stacks' and crystalline oxides' values were calculated beforehand in the DFT code, with the same PAW files. A threshold shift is the vacuum step of a blank, which is the same stack with a layer of HfO₂, less this stack's.", "check_against_measurements": "This method missed its check: for six elements, differences between mean shifts were 0.32 V off, where 0.25 was allowed and predicting no change gives 0.44. That supports a large change's direction, and not its size. The other quantities are unchecked. No measured shift was compared for Lu. No measured shift was compared for Zr.", "limits": "There is no silicon channel, gate metal or fixed charge, and the layer was put at the interface by hand. The potentials have no explicit long-range electrostatics. PET-MAD's energies favour large dipoles more than r²SCAN's do, so it probably exaggerates differences between layers. The slab's free faces can set its gap. The melt's height is fixed by an assumed volume for each oxide, which the added thickness mostly repeats.", "note": "This is one small glass. Its step scatters from glass to glass by 0.6 to 1.2 V, depending on the layer, so only the mean of many is a prediction. A state's shares are as the DFT code divides it among the atoms, and another division would give other shares.", "zero_of_the_shifts": "The blank only adds HfO₂ to HfO₂, which should shift nothing, yet its vacuum step lies 0.26 ± 0.05 V from that of the stack with no layer, for an unknown cause. So the zero of these shifts is unsure by about that much, and those from the blank were mostly more negative than the measured ones. This layer's mean shift is negative from the blank and positive from the stack with no layer, so the calculation doesn't show which way it moves a threshold.", "threshold_shift_of_all_cells_V": {"mean": -0.093, "standard_error": 0.061, "cells": 127, "mean_from_the_stack_with_no_layer": 0.165}, "r2SCAN": {"vacuum_step_hafnia_less_silica_eV": -1.378, "slab_gap_eV": 3.884, "highest_filled_state_shares": {"Si": 0.0, "O": 0.94, "Hf": 0.06, "Zr": 0.0, "Lu": 0.0}, "lowest_empty_state_shares": {"Si": 0.0, "O": 0.41, "Hf": 0.53, "Zr": 0.07, "Lu": 0.0}, "threshold_shift_V": -1.024, "largest_force_left_eV_per_angstrom": 0.097, "dopants": {"Lu": {"effective_coordination_number": 5.6, "oxygen_bond_angstrom": 2.261, "share_of_its_oxygens_on_Si": 0.5, "share_of_its_oxygens_on_Hf": 0.4}, "Zr": {"effective_coordination_number": 5.12, "oxygen_bond_angstrom": 2.064, "share_of_its_oxygens_on_Si": 0.48, "share_of_its_oxygens_on_Hf": 0.59}}, "Si_O_Si_bridges": 38, "oxygens_on_one_Si": 20, "O_O_bonds": 0}, "structure_from_the_learned_potentials": {"cell_angstrom": [10.5, 10.5, 29.0], "elements": "Si O O O O O Si Si Si O O Si O O O O Si O Si O O Si Si O O O Si O O Si O O Si Si O Si O Si O O Si Si Si O O O O O Si O O O O O O O O O Si O O O Si O Si O Si O O O Si O Hf Hf Hf O O O O O O O O O O O O Hf Hf Hf O O Hf Hf Hf O Hf Hf O Hf Hf O O O O O Hf O O O Hf Hf O Hf O O O Hf O Hf O O O O O O O O Hf O O O O O O Hf Hf Hf O Hf O O O O O Zr O Zr O O O Zr O O Lu O Zr Lu O Zr O O O O Zr O O", "tags": "11100010111010010101100000010100011110001100100101010010101101101001010122221122211221111112112221212121112211112111221221111222221221212221112211111111111111111111111", "positions_angstrom": [[0.635, 6.904, 11.972], [9.669, 6.184, 12.179], [4.498, 0.504, 9.879], [1.648, 9.165, 5.484], [3.771, 7.743, 5.106], [7.476, 1.032, 5.747], [8.326, 6.189, 11.206], [8.667, 5.42, 8.16], [0.933, 9.322, 16.068], [2.093, 10.152, 10.42], [8.166, 1.595, 12.369], [5.131, 8.196, 5.893], [0.443, 0.258, 12.512], [7.151, 5.95, 8.04], [3.136, 3.356, 7.05], [0.366, 8.372, 11.334], [9.757, 3.975, 6.138], [2.468, 3.485, 13.512], [4.71, 3.02, 7.022], [8.816, 5.492, 9.807], [1.998, 4.511, 9.045], [0.182, 9.459, 6.1], [2.316, 7.725, 5.802], [6.136, 0.165, 7.769], [9.752, 8.157, 5.763], [8.655, 4.036, 7.326], [6.038, 0.501, 6.21], [2.976, 1.673, 11.823], [9.465, 2.635, 5.333], [2.722, 5.476, 10.141], [4.958, 1.707, 6.084], [1.26, 6.576, 5.383], [10.224, 6.617, 5.948], [3.44, 0.254, 11.09], [4.212, 5.446, 13.36], [6.891, 1.148, 11.459], [4.366, 7.314, 17.915], [5.891, 5.716, 7.052], [1.317, 1.88, 8.351], [0.708, 3.971, 6.855], [5.676, 1.221, 8.988], [5.933, 4.349, 17.747], [0.189, 0.71, 8.51], [9.818, 6.382, 7.519], [6.62, 10.058, 11.614], [0.458, 9.828, 7.676], [9.933, 0.17, 5.384], [7.028, 1.42, 9.862], [9.016, 1.282, 6.101], [0.066, 3.284, 11.695], [6.062, 6.858, 5.877], [10.224, 0.248, 9.997], [9.345, 1.273, 7.721], [4.539, 5.926, 7.943], [3.32, 6.986, 9.742], [2.402, 7.455, 7.413], [3.019, 5.843, 16.086], [9.585, 5.311, 5.21], [0.629, 9.952, 11.102], [3.808, 4.55, 10.883], [4.741, 8.423, 7.464], [6.08, 7.961, 13.156], [4.466, 6.554, 16.536], [5.104, 2.772, 8.566], [7.244, 8.737, 12.307], [5.697, 9.625, 5.387], [1.774, 3.389, 7.92], [1.468, 5.889, 11.063], [5.662, 4.224, 6.452], [10.305, 10.306, 15.471], [3.788, 7.325, 8.22], [8.375, 9.262, 13.329], [4.416, 4.593, 23.454], [7.916, 9.846, 23.472], [6.166, 1.929, 22.357], [7.916, 0.814, 22.08], [7.238, 4.796, 18.646], [9.706, 4.689, 19.936], [6.168, 8.551, 23.841], [4.417, 3.34, 21.869], [7.92, 8.595, 21.887], [3.786, 9.649, 12.228], [5.064, 0.14, 16.984], [6.164, 5.74, 23.887], [6.163, 0.495, 23.893], [9.167, 2.671, 17.696], [1.463, 1.581, 17.98], [9.433, 3.654, 15.88], [4.489, 8.108, 19.745], [0.995, 8.536, 19.64], [4.512, 4.434, 18.441], [4.416, 0.813, 22.072], [1.096, 2.181, 12.779], [1.232, 4.836, 20.165], [4.415, 9.847, 23.469], [0.916, 0.814, 22.073], [0.916, 4.595, 23.459], [8.249, 3.201, 19.694], [4.418, 8.593, 21.886], [5.967, 0.916, 18.637], [7.914, 4.593, 23.458], [9.949, 9.85, 19.824], [2.666, 0.497, 23.89], [0.726, 7.754, 15.852], [2.869, 9.407, 19.177], [6.246, 2.808, 17.288], [2.668, 7.183, 22.366], [9.662, 3.301, 23.832], [4.003, 1.441, 18.957], [2.458, 3.33, 20.156], [3.011, 3.102, 18.244], [10.046, 0.888, 18.464], [9.669, 8.554, 23.843], [7.908, 9.057, 19.777], [9.46, 7.451, 20.329], [9.704, 1.936, 20.18], [7.916, 6.069, 22.074], [9.665, 1.932, 22.361], [6.249, 7.32, 20.275], [9.667, 7.184, 22.367], [2.668, 5.742, 23.887], [5.446, 3.405, 14.22], [5.847, 9.711, 19.654], [8.112, 4.418, 14.657], [2.528, 7.009, 20.272], [2.667, 3.302, 23.825], [0.911, 3.341, 21.875], [9.667, 0.496, 23.894], [2.666, 1.93, 22.356], [7.915, 3.341, 21.872], [7.62, 1.398, 15.269], [9.666, 5.742, 23.887], [0.918, 6.066, 22.073], [0.456, 6.917, 18.561], [0.916, 8.592, 21.885], [2.416, 5.371, 14.164], [0.916, 9.848, 23.468], [6.167, 7.184, 22.366], [6.165, 3.299, 23.826], [3.028, 0.243, 17.533], [6.54, 2.214, 20.107], [5.73, 5.424, 16.455], [4.417, 6.066, 22.068], [2.666, 8.554, 23.839], [5.243, 0.259, 14.287], [8.824, 6.285, 18.743], [7.98, 0.3, 18.53], [8.93, 0.498, 14.167], [9.454, 5.412, 16.985], [4.837, 7.449, 15.261], [0.7, 4.64, 15.283], [4.279, 3.388, 12.426], [5.665, 2.105, 11.871], [7.973, 7.933, 18.18], [8.757, 3.638, 12.7], [1.48, 6.905, 13.351], [0.921, 6.022, 16.809], [6.204, 5.612, 14.099], [1.575, 4.605, 18.174], [5.492, 1.828, 15.516], [7.328, 5.218, 12.078], [0.808, 9.634, 17.703], [2.501, 9.74, 15.709], [10.059, 2.41, 14.224], [4.489, 9.081, 13.978], [7.775, 7.706, 11.146], [3.589, 2.178, 16.422]]}, "structure_after_r2SCAN": {"cell_angstrom": [10.5, 10.5, 29.0], "elements": "Si O O O O O Si Si Si O O Si O O O O Si O Si O O Si Si O O O Si O O Si O O Si Si O Si O Si O O Si Si Si O O O O O Si O O O O O O O O O Si O O O Si O Si O Si O O O Si O Hf Hf Hf O O O O O O O O O O O O Hf Hf Hf O O Hf Hf Hf O Hf Hf O Hf Hf O O O O O Hf O O O Hf Hf O Hf O O O Hf O Hf O O O O O O O O Hf O O O O O O Hf Hf Hf O Hf O O O O O Zr O Zr O O O Zr O O Lu O Zr Lu O Zr O O O O Zr O O", "tags": "11100010111010010101100000010100011110001100100101010010101101101001010122221122211221111112112221212121112211112111221221111222221221212221112211111111111111111111111", "positions_angstrom": [[0.777, 7.011, 11.974], [9.791, 6.319, 12.174], [4.675, 0.543, 9.962], [1.648, 9.165, 5.484], [3.771, 7.743, 5.106], [7.476, 1.032, 5.747], [8.459, 6.316, 11.185], [8.667, 5.42, 8.16], [1.479, 9.608, 16.008], [2.244, 10.329, 10.494], [8.449, 1.764, 12.287], [5.131, 8.196, 5.893], [0.63, 0.504, 12.509], [7.151, 5.95, 8.04], [3.136, 3.356, 7.05], [0.545, 8.53, 11.449], [9.757, 3.975, 6.138], [2.794, 3.693, 13.559], [4.71, 3.02, 7.022], [8.863, 5.54, 9.802], [2.038, 4.501, 9.052], [0.182, 9.459, 6.1], [2.316, 7.725, 5.802], [6.136, 0.165, 7.769], [9.752, 8.157, 5.763], [8.655, 4.036, 7.326], [6.038, 0.501, 6.21], [3.253, 1.809, 11.902], [9.465, 2.635, 5.333], [2.744, 5.514, 10.124], [4.958, 1.707, 6.084], [1.26, 6.576, 5.383], [10.224, 6.617, 5.948], [3.616, 0.37, 11.169], [4.551, 5.641, 13.31], [7.15, 1.324, 11.399], [4.868, 7.608, 17.939], [5.891, 5.716, 7.052], [1.317, 1.88, 8.351], [0.708, 3.971, 6.855], [5.769, 1.258, 8.99], [6.477, 4.682, 17.718], [0.189, 0.71, 8.51], [9.818, 6.382, 7.519], [6.867, 10.24, 11.612], [0.458, 9.828, 7.676], [9.933, 0.17, 5.384], [7.175, 1.505, 9.775], [9.016, 1.282, 6.101], [0.347, 3.474, 11.726], [6.062, 6.858, 5.877], [10.309, 0.259, 10.018], [9.345, 1.273, 7.721], [4.539, 5.926, 7.943], [3.37, 7.023, 9.745], [2.402, 7.455, 7.413], [3.501, 6.019, 16.133], [9.585, 5.311, 5.21], [0.783, 10.101, 11.151], [3.835, 4.636, 10.912], [4.741, 8.423, 7.464], [6.385, 8.183, 13.194], [4.898, 6.824, 16.564], [5.104, 2.772, 8.566], [7.511, 8.916, 12.28], [5.697, 9.625, 5.387], [1.774, 3.389, 7.92], [1.458, 6.007, 10.945], [5.662, 4.224, 6.452], [10.802, 10.455, 15.31], [3.788, 7.325, 8.22], [8.708, 9.435, 13.238], [4.993, 5.084, 23.447], [8.493, 10.336, 23.465], [6.743, 2.419, 22.35], [8.493, 1.304, 22.073], [7.778, 5.17, 18.607], [10.254, 5.116, 19.948], [6.745, 9.042, 23.835], [4.994, 3.831, 21.862], [8.497, 9.086, 21.88], [3.963, 9.754, 12.295], [5.62, 0.485, 16.972], [6.741, 6.231, 23.88], [6.74, 0.985, 23.886], [9.7, 3.043, 17.689], [2.015, 1.938, 17.98], [9.881, 4.012, 15.88], [5.055, 8.508, 19.728], [1.58, 8.94, 19.595], [5.074, 4.751, 18.454], [4.993, 1.303, 22.065], [1.401, 2.412, 12.814], [1.772, 5.207, 20.198], [4.992, 10.338, 23.462], [1.493, 1.305, 22.066], [1.493, 5.085, 23.453], [8.801, 3.62, 19.692], [4.995, 9.083, 21.879], [6.518, 1.314, 18.625], [8.492, 5.083, 23.451], [10.553, 10.27, 19.811], [3.243, 0.988, 23.883], [1.402, 8.017, 15.84], [3.443, 9.797, 19.114], [6.805, 3.161, 17.22], [3.245, 7.674, 22.36], [10.24, 3.792, 23.826], [4.554, 1.79, 18.94], [3.01, 3.666, 20.177], [3.556, 3.448, 18.265], [10.614, 1.3, 18.493], [10.246, 9.044, 23.836], [8.478, 9.478, 19.761], [10.004, 7.894, 20.311], [10.278, 2.383, 20.18], [8.494, 6.559, 22.067], [10.242, 2.422, 22.354], [6.846, 7.755, 20.253], [10.244, 7.675, 22.361], [3.245, 6.232, 23.88], [5.866, 3.658, 14.163], [6.411, 10.114, 19.629], [8.515, 4.713, 14.664], [3.118, 7.49, 20.277], [3.244, 3.792, 23.818], [1.488, 3.832, 21.869], [10.244, 0.987, 23.887], [3.243, 2.421, 22.349], [8.492, 3.832, 21.865], [7.997, 1.505, 15.19], [10.243, 6.232, 23.881], [1.495, 6.556, 22.066], [1.025, 7.283, 18.583], [1.493, 9.082, 21.879], [2.806, 5.574, 14.197], [1.493, 10.339, 23.461], [6.744, 7.674, 22.359], [6.742, 3.79, 23.82], [3.582, 0.617, 17.47], [7.1, 2.631, 20.091], [6.21, 5.75, 16.437], [4.994, 6.557, 22.062], [3.243, 9.044, 23.833], [5.486, 0.597, 14.222], [9.338, 6.7, 18.754], [8.549, 0.714, 18.552], [9.338, 0.637, 14.086], [9.95, 5.786, 17.002], [5.157, 7.727, 15.274], [1.168, 4.858, 15.373], [4.582, 3.583, 12.424], [5.958, 2.324, 11.804], [8.563, 8.359, 18.151], [9.016, 3.817, 12.716], [1.686, 6.92, 13.304], [1.427, 6.314, 16.864], [6.533, 5.858, 14.081], [2.113, 4.945, 18.233], [5.986, 2.09, 15.464], [7.489, 5.355, 12.087], [1.356, 9.992, 17.621], [3.04, 10.07, 15.629], [10.386, 2.65, 14.249], [4.781, 9.368, 14.036], [7.956, 7.85, 11.102], [4.097, 2.494, 16.426]]}, "run_times": ["melt and quench of 2 cells with the learned potential PET-MAD, 64 runs (167 atoms): 2,313 to 8,141 s each on 4 vCPUs (AMD EPYC, Intel Xeon).", "r²SCAN relaxation, 128 runs (167 atoms): 123 to 738 s each on 16 vCPUs (AMD EPYC, Intel Xeon).", "HSE06 single point, 4 runs (167 atoms): 659 to 696 s each on 16 vCPUs (AMD EPYC)."]}